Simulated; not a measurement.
{"formula": "Ba3Al4O9", "space_group": "P-1", "property": "Seebeck coefficient against doping and temperature", "of": {"carriers": "holes"}, "method": {"name": "Boltzmann equation at a constant relaxation time, on r²SCAN's bands with spin–orbit coupling", "program": "The DFT code and BoltzTraP2 26.3.1", "known_error": "In our only tests with gaps over 1 eV in r²SCAN, on three oxides and TiCoSb, whose gaps reach 2.2 eV, it fell short of all 14 measured coefficients, typically by a third. Our checks add no k-points between the lines that a note describes, so a value can occasionally be off by several times what they show, above all where many bands cross near an edge, as in a supercell."}, "notes": ["Each mass is that of one parabolic band with as many holes and the same conductivity or Seebeck coefficient.", "The values without an axis are for grains of all orientations side by side. In so low a symmetry the axes are the conductivity's principal ones, which are found anew at each doping and temperature.", "While one sign of carrier conducts, the coefficient depends on how the relaxation time changes with energy, and not on its length. The second set of values has scattering in proportion to the density of states, which in doped crystals missed measurements by more, nearly always falling short, and sometimes had the wrong sign.", "Doping only moves the Fermi level in the static crystal's bands, which is crude at 10²¹ per cm³. Phonon drag and polarons are left out, and whether the crystal can be so doped or so heated isn't calculated.", "The remaining notes are on the crystal's structure and ground state.", "The gap in r²SCAN is typically 20 to 30% too narrow, by our tests."], "caution": "Some of these results are doubtful; see the notes after them.", "structure": {"cell": {"a": 6.934, "b": 8.154, "c": 9.764, "alpha": 85.05, "beta": 73.61, "gamma": 73.7}, "sites": [["Ba", "2i", 0.0485, 0.0545, 0.1945], ["Ba", "2i", 0.1764, 0.5607, 0.1523], ["Ba", "2i", 0.3032, 0.2176, 0.4627], ["Al", "2i", 0.2607, 0.7221, 0.433], ["Al", "2i", 0.3338, 0.5581, 0.7323], ["Al", "2i", 0.414, 0.1848, 0.8057], ["Al", "2i", 0.4339, 0.8225, 0.9112], ["O", "2i", 0.0386, 0.7902, 0.371], ["O", "2i", 0.2044, 0.6995, 0.6196], ["O", "2i", 0.2317, 0.382, 0.7913], ["O", "2i", 0.2809, 0.0292, 0.8796], ["O", "2i", 0.2953, 0.6813, 0.8825], ["O", "2i", 0.3101, 0.2308, 0.1939], ["O", "2i", 0.3985, 0.5183, 0.3546], ["O", "2i", 0.4162, 0.7982, 0.0947], ["O", "2i", 0.4236, 0.8656, 0.3731]], "relaxed_in": "r²SCAN", "starting_structure": "a guess, made by putting other elements into another crystal's structure, and relaxing or resizing it with learned potentials"}, "values": {"net_doping_per_cm3": [1e+18, 1e+19, 1e+20, 1e+21], "seebeck_coefficient_microvolt_per_K": {"300 K": [716, 518, 319, 119], "600 K": [780, 582, 384, 189], "900 K": [825, 627, 428, 233]}, "seebeck_coefficient_with_scattering_by_density_of_states_microvolt_per_K": {"300 K": [711, 513, 315, 114], "600 K": [760, 562, 363, 163], "900 K": [799, 600, 402, 204]}, "seebeck_coefficient_by_axis_microvolt_per_K": {"best conducting": {"300 K": [719, 521, 321, 114], "600 K": [762, 564, 365, 165], "900 K": [802, 604, 405, 208]}, "second": {"300 K": [698, 500, 301, 114], "600 K": [802, 603, 406, 221], "900 K": [851, 652, 454, 261]}, "third": {"300 K": [733, 535, 341, 200], "600 K": [862, 664, 466, 272], "900 K": [890, 691, 493, 293]}}, "conductivity_over_relaxation_time_1e18_per_ohm_m_s": {"300 K": [0.0024, 0.024, 0.24, 1.9], "600 K": [0.0015, 0.015, 0.15, 1.3], "900 K": [0.0011, 0.011, 0.11, 1.0]}, "conductivity_over_relaxation_time_by_axis_1e18_per_ohm_m_s": {"best conducting": {"300 K": [0.0054, 0.054, 0.54, 4.6], "600 K": [0.0033, 0.033, 0.32, 2.8], "900 K": [0.0022, 0.022, 0.21, 1.9]}, "second": {"300 K": [0.0013, 0.013, 0.13, 0.91], "600 K": [0.00086, 0.0086, 0.085, 0.78], "900 K": [0.00071, 0.0071, 0.071, 0.68]}, "third": {"300 K": [0.00045, 0.0045, 0.043, 0.35], "600 K": [0.00047, 0.0047, 0.047, 0.49], "900 K": [0.00049, 0.0049, 0.05, 0.5]}}, "fermi_level_below_the_valence_band_top_eV": {"300 K": [-0.17, -0.11, -0.05, 0.02], "600 K": [-0.39, -0.27, -0.15, -0.02], "900 K": [-0.62, -0.44, -0.26, -0.08]}, "conductivity_mass_in_electron_masses": {"300 K": [12, 12, 12, 14], "600 K": [18, 18, 19, 21], "900 K": [25, 25, 25, 27]}, "seebeck_mass_in_electron_masses": {"300 K": [5.6, 5.6, 5.5, 4.5], "600 K": [4.6, 4.6, 4.6, 4.3], "900 K": [4.3, 4.3, 4.3, 4.2]}, "highest_power_factor_over_relaxation_time_1e10_W_per_m_K2_s": {"300 K": 3.5, "600 K": 4.8, "900 K": 5.6}, "doping_at_that_power_factor_per_cm3": {"300 K": 4e+20, "600 K": 1e+21, "900 K": 1e+21}, "seebeck_coefficient_at_that_power_factor_microvolt_per_K": {"300 K": 192, "600 K": 189, "900 K": 233}, "gap_of_these_bands_eV": 4.41}, "ground_state": {"method": "r²SCAN", "program": "dft", "energy_above_hull_meV_per_atom": 0, "magnetic_order": "none"}, "notes_on_the_results": {"notes": ["The holes are so heavy that they may hop rather than move in bands, which the calculation assumes.", "The bands have a gap of 4.41 eV, against a gap of 4.42 eV without spin–orbit coupling.", "Within 0.3 eV of their top, the valence bands have maxima at the zone-boundary point k = (0.5, 0.5, 0) (one valley), at the zone-boundary point k = (0.5, 0, 0) (one valley, 0.11 eV lower), at a point near k = (0.33, 0.1, 0.19) (2 valleys, 0.14 eV lower), at the zone-boundary point k = (0.5, 0.5, 0.5) (one valley, 0.22 eV lower) and further off at other points. Here k is in the reciprocal axes of the conventional cell. Valleys with a barrier of under 15 meV between them count as one. Where two bands cross, the interpolation can make the crossing look like a valley.", "The sums count the calculated bands' states within 1.2 eV of the band edges, with BoltzTraP2's limit on the Fermi function's argument (fd._FD_XMAX) set to 60. For the second set, our script finds the mean squared velocity at each energy in bins of 0.005 meV, on up to eight randomly shifted k-meshes.", "BoltzTraP2 interpolated the bands from 458 k-points that symmetry leaves distinct, and misses further points near the edges by about 1 meV. The crystal's lattice planes lie up to 9.4 Å apart, so each k-point near a band edge was put on a line of 12 across the zone, at right angles to those planes. As a check, the sums were repeated with lines of half as many, and with a Fourier series that is smoother from one line to the next, each time with other random shifts. That changes the given tables of Seebeck coefficients and conductivities by 4% or less, with a coefficient's size taken as at least 86 μV/K and at most 500.", "The highest power factor is sought among the dopings of 10¹⁷ to 10²¹ per cm³ that give the coefficient the carriers' own sign, and leave the Fermi level within 0.5 eV of the gap. At 600 and 900 K it is still rising at one of those limits."]}, "run_times": {"this_property": ["r²SCAN+SOC single point with band energies, 3 runs (32 atoms, 24 k-points): from 35 s (bands at 20 k-points) to 85 s (bands at 83 k-points) on 16 vCPUs (AMD EPYC), summing to 2.9 min.", "r²SCAN+SOC single point with band energies, 2 runs (32 atoms, 24 k-points): 4.0 min (bands at 178 k-points) and 6.4 min (bands at 177 k-points) on 16 vCPUs (Intel Xeon).", "BoltzTraP2, band interpolation and Boltzmann transport, 3 runs (32 atoms, 24 bands): from 14 s (287 irreducible k-points) to 16 s (458 irreducible k-points) on 4 vCPUs (AMD EPYC), summing to 45 s.", "BoltzTraP2, band interpolation and search for valleys (32 atoms, 24 bands, 109 irreducible k-points): 3 s on 4 vCPUs (Intel Xeon).", "Together these used 3.6 vCPU-hours."]}}